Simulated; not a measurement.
{"material": "amorphous Zr₆₃Ti₃₇", "nominal_atomic_percent": {"Ti": 37.0, "Zr": 63.0}, "how_its_cells_were_made": "The learned potential PET-MAD-S 1.6 cooled 6 melts of about 100 atoms (starting temperature 1600 to 1800 K) at 39 to 130 K/ps, with its pressure corrected to DFT's, to 45% of their starting temperature, and then to 300 K in a few ps. VASP, in r²SCAN at one k-point, without spin, then relaxed each glass's atoms and volume at 0 K. So fast a quench leaves more disorder than a real glass has, and the composition may really crystallise or unmix.", "remarks": ["Some of these results are doubtful; see the notes after them."], "cells": 5, "density": {"method": "The volume that VASP's r²SCAN gave after the learned potential's quench.", "known_error": "Against 31 measured amorphous metals it was 3% high on average, and its root-mean-square error in a change was 9%.", "g_per_cm3": 5.92}, "resistivity": {"method": "Calculated by the Kubo–Greenwood formula, in r²SCAN without spin, by our plane-wave PAW DFT code, at 500 eV on a shifted 3×3×3 mesh. The formula's delta function is broadened to a half-width of 0.1 eV at 1/e of its height. The cells' conductivities are averaged over the axes and then over the cells. The structure is VASP's relaxed one, with no thermal motion, so the temperature enters only by the Fermi function. Spin–orbit coupling, localisation beyond the cell, and a real sample's impurities, voids and surfaces are left out.", "known_error": "It narrowly missed our bar on 93 measured amorphous metals with under 40% of Mn, Fe and Co. It was about 10% low on average, and the root-mean-square error of the logarithm was 26% (32% among films), against 53% for one constant. By a split made afterwards, the 71 that are based on transition metals give 21% against 28%, with 83% of clearly different pairs in the right order, where our bar is 85%. All ten that measure over 300 µΩ cm came out at 0.4 to 0.7 of that. Only one of the 93 held nitrogen, and none was a boride or phosphide of an early transition metal.", "numerical_tests": "In tests on other cells, a 4×4×4 mesh moved seven resistivities by −2 to +7%. In PBEsol, 200 atoms moved three glasses' by about 1%, and raised a better conductor's by 19%. Our own sum on VASP's matrix elements agreed within 3% in three cells, in r²SCAN and PBEsol.", "cautions": ["Some of these results are doubtful; see the notes after them."], "at_300_k_microohm_cm": 159.0, "its_standard_error_over_the_cells": 1.0, "by_cell_microohm_cm": {"1": 163.0, "2": 159.0, "3": 159.0, "4": 157.0, "5": 157.0}, "at_other_broadenings_microohm_cm": {"0.05 eV": 163.0, "0.2 eV": 152.0, "0.4 eV": 143.0}, "notes_on_the_results": {"cautions": ["In cells 1 and 2, Bragg reflections are stronger than in most of our glasses, and such partial order can lower the resistivity.", "In cells 3 and 5, the program found no broadening at which the conductivity is level at 300 K.", "Among the checked alloys that were calculated at 100 to 200 µΩ cm, one constant did as well as this method (22%), so a small difference from another such alloy may not be real."]}}, "thermal_conductivity": {"method": "The electrons' part is from the same Kubo–Greenwood sums, in r²SCAN without spin, by our plane-wave PAW DFT code. The vibrations' part is by the harmonic theory of Allen and Feldman, in r²SCAN without spin, by our plane-wave PAW DFT code. That relaxed the atoms of cells 1 and 2 again, and found the force constants by perturbation theory, at 500 eV and Γ with the levels smeared by 0.2 eV. They were interpolated to 4×4×4 wavevectors, and the theory's delta function was given a standard deviation of 0.47 to 0.48 meV. The structure is frozen at every temperature. Anharmonicity and the long free paths of sound waves are left out.", "known_error": "It failed our check on 17 totals from laboratories, with a root-mean-square error of the logarithm of 44%, against 42% for a guess from one resistivity for all. Without one paper's three Fe–Sn films, whose values are indirect, those are 27 and 39%. By a split made afterwards, the seven non-magnetic ones, all bulk glasses of Zr or Pd, give 9 and 15%, but are too few to judge by. The electrons' part has the resistivity's error. In five non-magnetic glasses the vibrations' part was 0.4 to 0.8 of what the measured total leaves after the Wiedemann–Franz law. Only room temperature was compared.", "cautions": ["Some of these results are doubtful; see the notes after them."], "total_at_300_k_w_per_m_k": 5.3, "electrons_part_at_300_k_w_per_m_k": 4.68, "their_lorenz_number_v2_per_k2": 2.48e-08, "vibrations_part_at_300_k_w_per_m_k": 0.62, "total_by_temperature_w_per_m_k": {"100 K": 2.04, "150 K": 2.87, "200 K": 3.68, "250 K": 4.49, "300 K": 5.3, "400 K": 6.94, "500 K": 8.62, "600 K": 10.3}, "notes_on_the_results": {"cautions": ["In cell 2, some interpolated modes away from Γ are imaginary, and are left out."]}}, "thermopower": {"method": "The same Kubo–Greenwood sums, in r²SCAN without spin, by our plane-wave PAW DFT code.", "known_error": "It isn't converged in the mesh or the broadening, and halving or doubling that flipped its sign in about a third of 270 alloys. In three papers' nine glasses, eight of them based on Ca or Ga, its sign was right, and its root-mean-square error was 4 µV/K, against 6 for guessing zero. It didn't follow their changes with composition.", "at_300_k_microvolt_per_k": 1.4, "its_standard_error_over_the_cells": 0.5, "at_other_broadenings_microvolt_per_k": {"0.05 eV": -0.2, "0.2 eV": 2.1}}, "density_of_states": {"method": "Our sums over the same levels, in r²SCAN without spin, by our plane-wave PAW DFT code, each broadened by exp(−x²/s²) with s = 0.15 eV, and counting both spins.", "known_error": "It wasn't checked against measurements. A measured Sommerfeld coefficient is larger than the bare one, by the electrons' coupling to vibrations and spins.", "at_the_fermi_level_per_ev_and_atom": 1.2, "bare_sommerfeld_coefficient_mj_per_k2_and_mole_of_atoms": 2.9, "by_depth_below_the_fermi_level_per_ev_and_atom": {"0.5 eV": 1.49, "1 eV": 1.42, "1.5 eV": 1.15, "2 eV": 1.0, "2.5 eV": 1.13, "3 eV": 0.45, "3.5 eV": 0.29, "4 eV": 0.2, "4.5 eV": 0.09, "5 eV": 0.09, "5.5 eV": 0.07, "6 eV": 0.0, "6.5 eV": 0.0, "7 eV": 0.0, "7.5 eV": 0.0, "8 eV": 0.0}}, "thermodynamics": {"method": "Our harmonic sums over the modes of cells 1 and 2, in r²SCAN without spin, by our plane-wave PAW DFT code, at constant volume and with no part for electrons or spins.", "known_error": "They weren't checked against measurements. They leave out anharmonicity, expansion, the glass transition and the configurational entropy.", "heat_capacity_j_per_g_k": {"100 K": 0.231, "150 K": 0.278, "200 K": 0.3, "250 K": 0.31, "300 K": 0.317, "400 K": 0.323, "500 K": 0.326, "600 K": 0.328}, "vibrational_entropy_at_300_k_j_per_k_and_mole_of_atoms": 37.4, "zero_point_energy_mev_per_atom": 26.9}, "notes_on_the_results": {"remarks": ["5 of the 6 melts showed Bragg peaks at first, and ended amorphous only when cooled again, faster.", "1 of the 6 melts ended with crystallites or stacked layers, and is left out."]}, "run_times": ["r²SCAN ground state and Kubo–Greenwood sums in our DFT code, 5 runs (100 atoms): 378 to 552 s each on 16 vCPUs (AMD EPYC).", "r²SCAN relaxation, perturbation theory and Allen–Feldman sums in our DFT code, 2 runs (100 atoms): 3,835 to 4,364 s each on 16 vCPUs (AMD EPYC)."]}